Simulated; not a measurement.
{"material": "InBi on GaN(10-10)", "family": "contacts to nitride semiconductors", "design": {"semiconductor": "GaN", "face": "(10-10)", "contact": "InBi"}, "name": "InBi on GaN(10-10)", "semiconductor": "GaN", "semiconductor_face": "(10-10)", "contact": "InBi", "contact_structure": "relaxed from COD 9008957", "contact_space_group": "P4/nmm", "spin": "none, so any magnetic order is left out", "terminating_element": null, "segregated_element": null, "method": "Periodic cells of alternating semiconductor and contact, each with two interfaces and its own orientation of the contact, which takes the strain. The learned potential PET-MAD chose each cell's endings and arrangement. Our DFT code then relaxed all but the semiconductor's middle in r²SCAN (PAW, 480 eV). That build's own runs of the bulk crystals set its energies and levels against tables of the crystals' lattices, energies of formation and HSE06 band edges. Those tables and the comparison with measurements were made beforehand, with older builds of our DFT code. The potential searched cell 1 twice, on slabs with 6 and with 12 Å of the contact, and the first structure was kept unless the second was over 0.02 J/m² lower by that potential. A barrier joins r²SCAN's Fermi level to the bulk's HSE06 band edges through the electrostatic potential in that middle, with spin–orbit coupling in the valence edge. It and the interface energy are means of the cell's two interfaces. The interface energy is against the bulk semiconductor and the strained contact, whose strain energy is the learned potential's, at the chemical potentials given, which are in the middle of any range that is left free, and against the pure element for any added atoms. That with no reservoir has each cell at the potentials that favour it least, of those that the two crystals allow. A relaxation has settled once its forces are under 0.12 eV/Å and the next step promises under 0.03 eV, or once they are under 0.35 eV/Å and two steps have gained under 0.03 eV.", "check_against_measurements": {"summary": "This method failed its comparison with measurements on such contacts. Against published electron barriers of 13 contacts on GaN and AlN, it was 1.16 eV off (root mean square), though studies of n-type and p-type layers differ by more than that among themselves. Within one study, the difference between two contacts was 1.00 eV off, which is worse than the 0.42 eV of predicting none. AlGaN₂, BN, most compounds and interface energies are unchecked. That comparison came before the search was made to favour stoichiometric faces, and a rerun of most of its cases was still worse than predicting none. The calculated gaps of GaN and AlN are 3.15 and 5.61 eV, against a measured 3.43 (Liu et al., MRS Proceedings) and 6.02 (Physical Review B 82, 075208, 2010). So these values are this method's, and aren't known to be a real contact's.", "properties": {}}, "notes": ["every interface is clean and at 0 K; the search lets the outer 3 to 4 Å of each crystal mix, which for a reactive metal can take up most or all of the contact, as that may be only 11 Å thick", "the search is short and can miss the lowest arrangement, and the barriers have no image lowering or band bending", "the k-mesh is shifted to leave out the zone's centre, so states at a band's very edge aren't sampled; a negative barrier means that the Fermi level lies in the band, and its size is rough", "VASP supplied the band edges' small steps from the k-mesh to the true extrema, and the spin–orbit shift", "in choosing the cells, any more or less N than a stoichiometric face has was priced at whichever end of the semiconductor's range of chemical potentials favours it least"], "electron_barrier_eV": 1.15, "hole_barrier_eV": 2.0, "hse06_band_gap_eV": 3.15, "interface_energy_J_per_m2": 1.31, "interface_energy_with_no_reservoir_J_per_m2": 1.31, "values_are": "means over the cells", "cells_without_a_result": 0, "barrier_standard_error_eV": 0.19, "barrier_standard_error_is": "from the 0.27 eV by which such a contact's cells usually scatter", "chemical_potentials_against_the_elements_eV": {"Ga": -0.65, "N": -0.65, "In": -0.03, "Bi": -0.03}, "cells": [{"contact_face": "(001)", "contact_strains_percent": [6.8, -1.6], "area_angstrom2": 49.7, "formula": "Bi12Ga48In14N48", "electron_barrier_eV": 1.27, "hole_barrier_eV": 1.89, "interface_energy_J_per_m2": 1.27, "k_mesh": [6, 4, 1], "largest_force_eV_per_angstrom": 0.063, "relaxation_settled": true, "thickest_mixed_layer_angstrom": 0.0, "contact_atoms": 26, "contact_atoms_over_3.6_angstrom_from_the_semiconductors": 16, "structure_from_the_learned_potential": {"lattice_angstrom": [[0.0, 5.194, 0.0], [-9.565, 0.0, 0.0], [0.759, 0.074, 39.246]], "species": ["Bi", "Bi", "Bi", "Bi", "In", "In", "In", "Ga", "Ga", "N", "Ga", "N", "N", "N", "N", "Ga", "Ga", "Ga", "N", "Ga", "Ga", "N", "N", "N", "Ga", "N", "N", "N", "Ga", "Ga", "Ga", "Ga", "N", "Ga", "N", "Ga", "N", "Ga", "N", "Ga", "N", "Ga", "N", "Ga", "N", "Ga", "N", "Ga", "N", "Ga", "N", "Ga", "N", "Ga", "N", "Ga", "N", "Ga", "N", "Ga", "N", "Ga", "N", "Ga", "N", "Ga", "N", "Ga", "N", "Ga", "N", "Ga", "N", "Ga", "N", "Ga", "N", "Ga", "N", "Ga", "Ga", "Ga", "N", "N", "N", "Ga", "N", "N", "N", "Ga", "Ga", "N", "Ga", "Ga", "Ga", "N", "N", "N", "N", "Ga", "N", "Ga", "Ga", "In", "In", "In", "Bi", "Bi", "Bi", "Bi", "In", "In", "In", "In", "Bi", "Bi", "Bi", "Bi", "In", "In", "In", "In"], "cartesian_positions_angstrom": [[-7.71, 3.602, -15.387], [-2.813, 4.035, -15.264], [-0.591, 0.224, -12.957], [-6.211, 0.265, -12.676], [-8.165, 2.701, -12.283], [-1.906, 2.742, -12.223], [-4.73, 2.794, -12.179], [-1.548, 5.162, -10.148], [-7.911, 5.157, -10.088], [-7.985, 3.237, -10.102], [-4.828, 5.182, -10.08], [-1.609, 3.233, -10.063], [-4.797, 3.255, -10.006], [-3.174, 0.64, -9.278], [-9.53, 0.637, -9.231], [-0.006, 2.592, -9.206], [-6.397, 2.6, -9.176], [-3.193, 2.596, -9.175], [-6.383, 0.656, -9.129], [-3.184, 5.182, -7.378], [-9.556, 5.182, -7.358], [0.0, 3.228, -7.363], [-6.389, 3.236, -7.334], [-3.189, 3.229, -7.343], [-6.379, 5.185, -7.304], [-1.592, 0.636, -6.466], [-4.766, 0.638, -6.445], [-7.981, 0.638, -6.427], [-1.592, 2.596, -6.435], [-4.784, 2.597, -6.429], [-7.979, 2.594, -6.424], [-4.778, -0.0, -4.593], [-4.784, 3.238, -4.599], [-1.594, 0.002, -4.604], [-1.594, 3.237, -4.604], [-7.974, -0.002, -4.585], [-7.974, 3.238, -4.596], [-6.377, 2.599, -3.682], [-6.377, 0.642, -3.682], [-3.188, 2.599, -3.682], [-3.188, 0.642, -3.682], [-0.0, 2.599, -3.682], [-0.0, 0.642, -3.682], [-3.188, 0.002, -1.841], [-3.188, 3.239, -1.841], [-0.0, 0.002, -1.841], [-0.0, 3.239, -1.841], [-6.377, 0.002, -1.841], [-6.377, 3.239, -1.841], [-4.783, 2.599, -0.92], [-4.783, 0.642, -0.92], [-1.594, 2.599, -0.92], [-1.594, 0.642, -0.92], [-7.971, 2.599, -0.92], [-7.971, 0.642, -0.92], [-1.594, 0.002, 0.92], [-1.594, 3.239, 0.92], [-7.971, 0.002, 0.92], [-7.971, 3.239, 0.92], [-4.783, 0.002, 0.92], [-4.783, 3.239, 0.92], [-3.188, 2.599, 1.841], [-3.188, 0.642, 1.841], [-0.0, 2.599, 1.841], [-0.0, 0.642, 1.841], [-6.377, 2.599, 1.841], [-6.377, 0.642, 1.841], [-0.0, 0.002, 3.682], [-0.0, 3.239, 3.682], [-6.377, 0.002, 3.682], [-6.377, 3.239, 3.682], [-3.188, 0.002, 3.682], [-3.188, 3.239, 3.682], [-1.589, 2.6, 4.594], [-1.595, 0.644, 4.598], [-7.971, 2.601, 4.604], [-7.97, 0.643, 4.603], [-4.785, 2.597, 4.586], [-4.785, 0.643, 4.595], [-4.79, 5.198, 6.424], [-1.597, 5.201, 6.429], [-7.968, 5.201, 6.435], [-4.792, 3.243, 6.426], [-1.578, 3.243, 6.445], [-7.968, 3.241, 6.465], [-3.19, 2.599, 7.305], [-3.201, 0.649, 7.335], [-0.001, 0.642, 7.342], [-6.376, 0.641, 7.362], [-6.365, 2.596, 7.359], [-9.559, 2.596, 7.377], [-3.194, 3.268, 9.128], [-0.005, 5.208, 9.174], [-3.209, 5.211, 9.177], [-6.383, 5.204, 9.204], [-6.338, 3.249, 9.23], [-9.549, 3.252, 9.276], [-1.609, 0.676, 10.006], [-7.986, 0.654, 10.06], [-1.637, 2.603, 10.079], [-4.797, 0.656, 10.104], [-4.72, 2.578, 10.094], [-7.922, 2.584, 10.15], [-1.542, 0.222, 12.178], [-8.288, 0.164, 12.219], [-4.998, 5.296, 12.278], [-3.025, 2.891, 12.675], [-6.986, 2.841, 12.961], [-9.213, 1.487, 15.29], [-4.54, 1.093, 15.355], [-4.537, 3.748, 17.012], [-9.289, 4.004, 17.004], [-2.086, 1.257, 17.158], [-6.912, 1.233, 17.256], [-2.144, 3.851, 18.925], [-6.913, 3.821, 18.971], [-4.526, 1.143, 20.315], [-9.371, 1.31, 20.287], [-4.485, 3.788, 22.086], [-9.342, 3.893, 21.989], [-2.148, 1.426, 22.268], [-6.95, 1.142, 22.191]]}, "structure_relaxed_in_r2scan": {"lattice_angstrom": [[0.0, 5.194, 0.0], [-9.565, 0.0, 0.0], [0.935, 0.175, 39.452]], "species": ["Bi", "Bi", "Bi", "Bi", "In", "In", "In", "Ga", "Ga", "N", "Ga", "N", "N", "N", "N", "Ga", "Ga", "Ga", "N", "Ga", "Ga", "N", "N", "N", "Ga", "N", "N", "N", "Ga", "Ga", "Ga", "Ga", "N", "Ga", "N", "Ga", "N", "Ga", "N", "Ga", "N", "Ga", "N", "Ga", "N", "Ga", "N", "Ga", "N", "Ga", "N", "Ga", "N", "Ga", "N", "Ga", "N", "Ga", "N", "Ga", "N", "Ga", "N", "Ga", "N", "Ga", "N", "Ga", "N", "Ga", "N", "Ga", "N", "Ga", "N", "Ga", "N", "Ga", "N", "Ga", "Ga", "Ga", "N", "N", "N", "Ga", "N", "N", "N", "Ga", "Ga", "N", "Ga", "Ga", "Ga", "N", "N", "N", "N", "Ga", "N", "Ga", "Ga", "In", "In", "In", "Bi", "Bi", "Bi", "Bi", "In", "In", "In", "In", "Bi", "Bi", "Bi", "Bi", "In", "In", "In", "In"], "cartesian_positions_angstrom": [[-7.89, 3.562, -15.509], [-3.09, 3.746, -15.394], [-0.672, 0.25, -12.996], [-6.249, 0.33, -12.652], [-8.246, 2.728, -12.282], [-1.858, 2.785, -12.196], [-4.681, 2.821, -12.225], [-1.526, 5.181, -10.154], [-7.889, 5.17, -10.088], [-7.972, 3.246, -10.104], [-4.823, 5.191, -10.087], [-1.598, 3.251, -10.041], [-4.784, 3.263, -10.035], [-3.165, 0.651, -9.28], [-9.51, 0.651, -9.224], [0.007, 2.605, -9.197], [-6.38, 2.61, -9.183], [-3.19, 2.61, -9.178], [-6.365, 0.667, -9.111], [-3.177, 5.191, -7.387], [-9.546, 5.192, -7.361], [0.009, 3.239, -7.35], [-6.381, 3.244, -7.331], [-3.186, 3.24, -7.337], [-6.371, 5.194, -7.3], [-1.586, 0.643, -6.465], [-4.755, 0.645, -6.437], [-7.974, 0.645, -6.418], [-1.587, 2.602, -6.438], [-4.781, 2.602, -6.431], [-7.97, 2.599, -6.425], [-4.776, 0.001, -4.595], [-4.783, 3.24, -4.593], [-1.594, 0.003, -4.608], [-1.593, 3.24, -4.599], [-7.974, -0.001, -4.586], [-7.972, 3.24, -4.59], [-6.377, 2.599, -3.682], [-6.377, 0.642, -3.682], [-3.188, 2.599, -3.682], [-3.188, 0.642, -3.682], [0.0, 2.599, -3.682], [0.0, 0.642, -3.682], [-3.188, 0.002, -1.841], [-3.188, 3.239, -1.841], [0.0, 0.002, -1.841], [0.0, 3.239, -1.841], [-6.377, 0.002, -1.841], [-6.377, 3.239, -1.841], [-4.783, 2.599, -0.92], [-4.783, 0.642, -0.92], [-1.594, 2.599, -0.92], [-1.594, 0.642, -0.92], [-7.971, 2.599, -0.92], [-7.971, 0.642, -0.92], [-1.594, 0.002, 0.92], [-1.594, 3.239, 0.92], [-7.971, 0.002, 0.92], [-7.971, 3.239, 0.92], [-4.783, 0.002, 0.92], [-4.783, 3.239, 0.92], [-3.188, 2.599, 1.841], [-3.188, 0.642, 1.841], [0.0, 2.599, 1.841], [0.0, 0.642, 1.841], [-6.377, 2.599, 1.841], [-6.377, 0.642, 1.841], [0.0, 0.002, 3.682], [0.0, 3.239, 3.682], [-6.377, 0.002, 3.682], [-6.377, 3.239, 3.682], [-3.188, 0.002, 3.682], [-3.188, 3.239, 3.682], [-1.588, 2.599, 4.594], [-1.594, 0.645, 4.591], [-7.97, 2.601, 4.607], [-7.97, 0.645, 4.598], [-4.786, 2.597, 4.586], [-4.784, 0.645, 4.588], [-4.782, 5.201, 6.423], [-1.592, 5.204, 6.428], [-7.963, 5.204, 6.436], [-4.787, 3.247, 6.417], [-1.567, 3.247, 6.435], [-7.962, 3.245, 6.462], [-3.182, 2.603, 7.296], [-3.193, 0.654, 7.327], [0.004, 0.65, 7.333], [-6.368, 0.649, 7.348], [-6.357, 2.601, 7.361], [-9.553, 2.601, 7.381], [-3.177, 3.275, 9.106], [0.001, 5.216, 9.173], [-3.191, 5.217, 9.179], [-6.369, 5.211, 9.196], [-6.321, 3.257, 9.226], [-9.54, 3.258, 9.272], [-1.594, 0.678, 10.024], [-7.975, 0.663, 10.041], [-1.632, 2.606, 10.074], [-4.782, 0.661, 10.101], [-4.698, 2.585, 10.089], [-7.906, 2.591, 10.149], [-1.486, 0.259, 12.214], [-8.241, 0.189, 12.195], [-5.069, 5.307, 12.267], [-3.029, 2.957, 12.634], [-7.055, 2.862, 13.001], [-9.354, 1.355, 15.316], [-4.589, 1.055, 15.392], [-4.61, 3.698, 17.067], [-9.368, 3.91, 17.052], [-2.165, 1.204, 17.228], [-7.01, 1.181, 17.231], [-2.216, 3.792, 19.038], [-6.983, 3.781, 19.024], [-4.568, 1.138, 20.317], [-9.398, 1.205, 20.32], [-4.513, 3.774, 22.134], [-9.392, 3.806, 22.127], [-2.197, 1.294, 22.338], [-6.984, 1.173, 22.254]]}}, {"contact_face": "(100)", "contact_strains_percent": [-1.6, -2.8], "area_angstrom2": 49.7, "formula": "Bi14Ga48In15N48", "electron_barrier_eV": 1.03, "hole_barrier_eV": 2.12, "interface_energy_J_per_m2": 1.34, "rough_electron_barriers_at_the_semiconductors_upper_and_lower_faces_from_the_field_in_its_middle_eV": [0.93, 1.13], "k_mesh": [6, 4, 1], "largest_force_eV_per_angstrom": 0.08, "relaxation_settled": true, "thickest_mixed_layer_angstrom": 0.0, "contact_atoms": 29, "contact_atoms_over_3.6_angstrom_from_the_semiconductors": 20, "structure_from_the_learned_potential": {"lattice_angstrom": [[0.0, 5.194, 0.0], [-9.565, 0.0, 0.0], [-0.555, 2.006, 40.642]], "species": ["Bi", "Bi", "In", "In", "Bi", "In", "In", "Bi", "Ga", "N", "N", "N", "Ga", "Ga", "N", "N", "Ga", "Ga", "Ga", "N", "Ga", "Ga", "N", "N", "N", "Ga", "N", "N", "N", "Ga", "Ga", "Ga", "Ga", "N", "Ga", "N", "Ga", "N", "Ga", "N", "Ga", "N", "Ga", "N", "Ga", "N", "Ga", "N", "Ga", "N", "Ga", "N", "Ga", "N", "Ga", "N", "Ga", "N", "Ga", "N", "Ga", "N", "Ga", "N", "Ga", "N", "Ga", "N", "Ga", "N", "Ga", "N", "Ga", "N", "Ga", "N", "Ga", "N", "Ga", "N", "Ga", "Ga", "Ga", "N", "N", "N", "Ga", "N", "N", "Ga", "N", "Ga", "Ga", "N", "Ga", "Ga", "N", "N", "Ga", "N", "N", "Ga", "N", "Ga", "In", "In", "In", "Bi", "Bi", "In", "In", "Bi", "Bi", "In", "In", "Bi", "Bi", "Bi", "Bi", "In", "In", "In", "In", "Bi", "Bi"], "cartesian_positions_angstrom": [[-0.678, 3.091, -15.307], [-5.739, 3.106, -15.293], [-3.198, 4.73, -15.475], [-7.99, 0.045, -14.917], [-3.198, 0.351, -12.57], [-1.368, 2.755, -12.277], [-5.004, 2.767, -12.279], [-7.973, 1.917, -12.202], [-7.972, 5.169, -10.184], [-7.972, 3.228, -10.123], [-1.579, 3.248, -10.093], [-4.8, 3.249, -10.092], [-4.757, 5.164, -10.026], [-1.622, 5.163, -10.025], [-0.008, 0.633, -9.219], [-6.371, 0.633, -9.219], [-9.551, 2.595, -9.202], [-6.392, 2.595, -9.203], [-3.189, 2.606, -9.215], [-3.189, 0.656, -9.135], [-6.379, 5.179, -7.351], [-9.564, 5.18, -7.35], [-9.565, 3.227, -7.36], [-6.379, 3.226, -7.36], [-3.189, 3.234, -7.362], [-3.189, 5.185, -7.294], [-7.972, 0.636, -6.453], [-4.793, 0.637, -6.432], [-1.585, 0.637, -6.432], [-1.593, 2.594, -6.435], [-4.784, 2.594, -6.436], [-7.971, 2.594, -6.435], [-4.785, -0.002, -4.585], [-4.783, 3.238, -4.604], [-1.591, -0.002, -4.585], [-1.595, 3.237, -4.604], [-7.971, 0.0, -4.596], [-7.972, 3.237, -4.604], [-6.377, 2.599, -3.682], [-6.377, 0.642, -3.682], [-3.188, 2.599, -3.682], [-3.188, 0.642, -3.682], [0.0, 2.599, -3.682], [0.0, 0.642, -3.682], [-3.188, 0.002, -1.841], [-3.188, 3.239, -1.841], [0.0, 0.002, -1.841], [0.0, 3.239, -1.841], [-6.377, 0.002, -1.841], [-6.377, 3.239, -1.841], [-4.783, 2.599, -0.92], [-4.783, 0.642, -0.92], [-1.594, 2.599, -0.92], [-1.594, 0.642, -0.92], [-7.971, 2.599, -0.92], [-7.971, 0.642, -0.92], [-1.594, 0.002, 0.92], [-1.594, 3.239, 0.92], [-7.971, 0.002, 0.92], [-7.971, 3.239, 0.92], [-4.783, 0.002, 0.92], [-4.783, 3.239, 0.92], [-3.188, 2.599, 1.841], [-3.188, 0.642, 1.841], [0.0, 2.599, 1.841], [0.0, 0.642, 1.841], [-6.377, 2.599, 1.841], [-6.377, 0.642, 1.841], [0.0, 0.002, 3.682], [0.0, 3.239, 3.682], [-6.377, 0.002, 3.682], [-6.377, 3.239, 3.682], [-3.188, 0.002, 3.682], [-3.188, 3.239, 3.682], [-1.593, 2.596, 4.582], [-1.594, 0.642, 4.6], [-7.969, 2.599, 4.594], [-7.973, 0.642, 4.604], [-4.785, 2.598, 4.59], [-4.781, 0.642, 4.602], [-1.592, 5.196, 6.428], [-4.778, 5.198, 6.431], [-7.973, 5.199, 6.434], [-1.592, 3.241, 6.43], [-4.791, 3.241, 6.448], [-7.967, 3.241, 6.454], [-3.187, 2.592, 7.312], [-6.374, 0.637, 7.345], [-3.181, 0.641, 7.356], [-0.002, 2.592, 7.327], [-0.005, 0.64, 7.36], [-6.378, 2.588, 7.36], [-6.371, 5.2, 9.178], [-3.181, 3.258, 9.168], [-3.179, 5.208, 9.204], [-9.564, 5.206, 9.206], [-0.02, 3.254, 9.196], [-6.379, 3.246, 9.259], [-1.612, 2.557, 10.02], [-7.961, 0.652, 10.041], [-4.781, 0.651, 10.046], [-4.755, 2.571, 10.074], [-1.587, 0.653, 10.116], [-8.0, 2.575, 10.1], [-7.732, 0.285, 12.241], [-4.939, 0.287, 12.268], [-1.53, 0.323, 12.374], [-3.468, 2.946, 12.706], [-9.12, 2.94, 12.788], [-3.745, 1.842, 15.564], [-8.501, 1.757, 15.549], [-1.382, 5.156, 15.661], [-6.098, 5.139, 15.731], [-6.093, 1.8, 18.102], [-1.328, 1.82, 18.067], [-8.472, 3.772, 17.873], [-3.714, 3.796, 17.949], [-6.148, 5.104, 20.566], [-1.351, 5.105, 20.53], [-8.522, 1.906, 20.411], [-3.739, 1.881, 20.484], [-6.197, 1.835, 22.966], [-1.238, 1.818, 22.954], [-8.5, 3.814, 22.907], [-3.697, 3.711, 22.994]]}, "structure_relaxed_in_r2scan": {"lattice_angstrom": [[0.0, 5.194, 0.0], [-9.565, 0.0, 0.0], [-0.555, 2.01, 40.753]], "species": ["Bi", "Bi", "In", "In", "Bi", "In", "In", "Bi", "Ga", "N", "N", "N", "Ga", "Ga", "N", "N", "Ga", "Ga", "Ga", "N", "Ga", "Ga", "N", "N", "N", "Ga", "N", "N", "N", "Ga", "Ga", "Ga", "Ga", "N", "Ga", "N", "Ga", "N", "Ga", "N", "Ga", "N", "Ga", "N", "Ga", "N", "Ga", "N", "Ga", "N", "Ga", "N", "Ga", "N", "Ga", "N", "Ga", "N", "Ga", "N", "Ga", "N", "Ga", "N", "Ga", "N", "Ga", "N", "Ga", "N", "Ga", "N", "Ga", "N", "Ga", "N", "Ga", "N", "Ga", "N", "Ga", "Ga", "Ga", "N", "N", "N", "Ga", "N", "N", "Ga", "N", "Ga", "Ga", "N", "Ga", "Ga", "N", "N", "Ga", "N", "N", "Ga", "N", "Ga", "In", "In", "In", "Bi", "Bi", "In", "In", "Bi", "Bi", "In", "In", "Bi", "Bi", "Bi", "Bi", "In", "In", "In", "In", "Bi", "Bi"], "cartesian_positions_angstrom": [[-0.658, 3.122, -15.231], [-5.735, 3.137, -15.228], [-3.185, 4.733, -15.53], [-7.981, 0.015, -14.84], [-3.195, 0.368, -12.577], [-1.321, 2.705, -12.252], [-5.062, 2.709, -12.252], [-7.973, 1.761, -12.271], [-7.971, 5.16, -10.179], [-7.972, 3.248, -10.074], [-1.576, 3.253, -10.103], [-4.803, 3.252, -10.103], [-4.754, 5.167, -10.038], [-1.624, 5.168, -10.039], [-0.016, 0.645, -9.218], [-6.362, 0.645, -9.217], [-9.543, 2.607, -9.2], [-6.401, 2.606, -9.199], [-3.189, 2.611, -9.224], [-3.189, 0.664, -9.138], [-6.376, 5.186, -7.361], [-9.567, 5.186, -7.361], [-9.57, 3.235, -7.345], [-6.373, 3.235, -7.345], [-3.189, 3.241, -7.364], [-3.189, 5.192, -7.303], [-7.971, 0.64, -6.454], [-4.792, 0.641, -6.427], [-1.586, 0.641, -6.427], [-1.596, 2.597, -6.438], [-4.782, 2.597, -6.438], [-7.972, 2.599, -6.438], [-4.785, -0.002, -4.59], [-4.781, 3.238, -4.598], [-1.592, -0.002, -4.59], [-1.596, 3.238, -4.598], [-7.971, 0.001, -4.603], [-7.971, 3.238, -4.599], [-6.377, 2.599, -3.682], [-6.377, 0.642, -3.682], [-3.188, 2.599, -3.682], [-3.188, 0.642, -3.682], [0.0, 2.599, -3.682], [0.0, 0.642, -3.682], [-3.188, 0.002, -1.841], [-3.188, 3.239, -1.841], [0.0, 0.002, -1.841], [0.0, 3.239, -1.841], [-6.377, 0.002, -1.841], [-6.377, 3.239, -1.841], [-4.783, 2.599, -0.92], [-4.783, 0.642, -0.92], [-1.594, 2.599, -0.92], [-1.594, 0.642, -0.92], [-7.971, 2.599, -0.92], [-7.971, 0.642, -0.92], [-1.594, 0.002, 0.92], [-1.594, 3.239, 0.92], [-7.971, 0.002, 0.92], [-7.971, 3.239, 0.92], [-4.783, 0.002, 0.92], [-4.783, 3.239, 0.92], [-3.188, 2.599, 1.841], [-3.188, 0.642, 1.841], [0.0, 2.599, 1.841], [0.0, 0.642, 1.841], [-6.377, 2.599, 1.841], [-6.377, 0.642, 1.841], [0.0, 0.002, 3.682], [0.0, 3.239, 3.682], [-6.377, 0.002, 3.682], [-6.377, 3.239, 3.682], [-3.188, 0.002, 3.682], [-3.188, 3.239, 3.682], [-1.593, 2.596, 4.584], [-1.594, 0.644, 4.593], [-7.97, 2.599, 4.599], [-7.973, 0.644, 4.599], [-4.786, 2.598, 4.594], [-4.781, 0.644, 4.597], [-1.592, 5.199, 6.428], [-4.778, 5.202, 6.433], [-7.975, 5.202, 6.436], [-1.592, 3.244, 6.421], [-4.794, 3.244, 6.442], [-7.968, 3.243, 6.451], [-3.188, 2.597, 7.313], [-6.375, 0.644, 7.332], [-3.179, 0.648, 7.346], [-0.006, 2.596, 7.334], [-0.007, 0.646, 7.351], [-6.379, 2.593, 7.368], [-6.372, 5.207, 9.176], [-3.182, 3.267, 9.151], [-3.183, 5.215, 9.204], [-9.564, 5.212, 9.208], [-0.025, 3.26, 9.189], [-6.381, 3.252, 9.251], [-1.618, 2.569, 10.027], [-7.96, 0.657, 10.032], [-4.784, 0.661, 10.034], [-4.753, 2.581, 10.079], [-1.588, 0.66, 10.124], [-8.005, 2.58, 10.106], [-7.716, 0.308, 12.242], [-4.946, 0.335, 12.268], [-1.502, 0.366, 12.381], [-3.472, 2.985, 12.656], [-9.066, 2.954, 12.774], [-3.773, 1.826, 15.538], [-8.481, 1.738, 15.565], [-1.388, 5.154, 15.522], [-6.099, 5.086, 15.75], [-6.1, 1.759, 18.121], [-1.357, 1.795, 18.038], [-8.503, 3.694, 17.922], [-3.733, 3.741, 17.94], [-6.129, 5.15, 20.637], [-1.342, 5.127, 20.552], [-8.522, 1.9, 20.501], [-3.723, 1.883, 20.512], [-6.188, 1.828, 23.032], [-1.287, 1.776, 22.994], [-8.534, 3.717, 23.104], [-3.714, 3.692, 23.001]]}}], "run_times": ["structure search with the learned potential PET-MAD, 2 runs (125 to 126 atoms): 557 to 572 s each on 16 vCPUs (AMD EPYC).", "r²SCAN relaxation in our DFT code (125 atoms): 282 s on 16 vCPUs (Intel Xeon).", "r²SCAN single point in our DFT code (125 atoms): 412 s on 16 vCPUs (AMD EPYC).", "structure search with the learned potential PET-MAD (122 atoms): 666 s on 16 vCPUs (AMD EPYC).", "r²SCAN relaxation of a contact's cell in our DFT code (122 atoms): 333 s on 16 vCPUs (Intel Xeon).", "r²SCAN single point of a contact's cell in our DFT code (122 atoms): 151 s on 16 vCPUs (Intel Xeon).", "r²SCAN single point of the bulk semiconductor in our DFT code (4 atoms): 3 s on 16 vCPUs (AMD EPYC).", "r²SCAN single points of the bulk references in our DFT code, 3 runs (2 to 4 atoms): 4 to 14 s each on 8 vCPUs (AMD EPYC, Intel Xeon).", "r²SCAN single points of the bulk references in our DFT code, 3 runs (1 to 4 atoms): 5 to 7 s each on 16 vCPUs (AMD EPYC)."]}